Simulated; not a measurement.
{"formula": "SrAc2HfO6", "space_group": "R3", "property": "band gap", "method": {"name": "HSE06, without phonons or spin–orbit coupling, but for the values that name the coupling", "program": "dft", "known_error": "In our tests on crystals other than halides to which it gave 4 to 6 eV, HSE06 missed 14 measured band gaps by 0.4 eV on average, nearly always too narrow, and 28 edges of absorption by as much, either way."}, "notes": ["HSE06's band edges were sought on its k-mesh, at points where the ground state's bands lie at or near their edges, and where its own levels pointed to a narrower gap. So a place that symmetry doesn't fix is usually taken from those bands, and is only rough.", "The change that spin–orbit coupling makes to the gap is from HSE06 made self-consistent with it.", "Coordinates of k are in the reciprocal axes of the conventional cell."], "structure": {"cell": {"a": 6.138, "c": 15.117}, "sites": [["Sr", "3a", 0, 0, 0], ["Ac", "3a", 0, 0, 0.2333], ["Ac", "3a", 0, 0, 0.7327], ["Hf", "3a", 0, 0, 0.5072], ["O", "9b", 0.0255, 0.7494, 0.5993], ["O", "9b", 0.0713, 0.3437, 0.1084]], "relaxed_in": "r²SCAN", "starting_structure": "a calculated one from the Alexandria database"}, "values": {"band_gap_eV": 5.25, "gap_type": "indirect", "valence_top_at": "near k = (0.52, −0.43, 0.67)", "conduction_bottom_at": "Γ", "least_direct_gap_eV": 5.51, "least_direct_gap_at": "Γ", "band_gap_with_spin_orbit_eV": 5.17, "least_direct_gap_with_spin_orbit_eV": 5.48}, "ground_state": {"method": "r²SCAN", "program": "dft", "energy_above_hull_meV_per_atom": 54, "band_gap_eV": 4.42, "band_gap_with_spin_orbit_eV": 4.35, "magnetic_order": "none"}, "run_times": {"this_property": ["HSE06 single point with band energies, 2 runs (10 atoms, 3×3×3 k-mesh): 17 s (bands at 4 k-points) and 20 s (bands at 1 k-point) on 16 vCPUs (Intel Xeon).", "HSE06+SOC single point with band energies (10 atoms, 3×3×3 k-mesh, bands at 1 k-point): 4.6 min on 32 vCPUs (Intel Xeon).", "Together these used 2.6 vCPU-hours."]}}